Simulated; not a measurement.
{"formula": "Hf2Te3", "space_group": "C2/m", "property": "Bader charges", "method": {"name": "r²SCAN+rVV10, with Bader's analysis of the density", "program": "our DFT code", "known_error": "In our tests on over 100 crystals, our DFT code's and VASP's mean charges of an element differed by 0.01 e in the median, and by about 0.3 e at most, in perchlorates, where our DFT code's match a calculation with all the electrons."}, "notes": ["A Bader charge is not an oxidation state: in a salt it's usually smaller, and in an alloy it also counts how the atoms share the space.", "Our own script averages the atoms' charges, and gives any maximum of the density on a bond between two like atoms of a non-metal or metalloid to those atoms.", "Electrons between the atoms, as in an electride, count as an atom's unless the density has a maximum there.", "The values leave out spin–orbit coupling."], "values": {"mean_charges_e": {"Hf": 1.57, "Te": -1.05}, "mean_basin_volumes_Å3": {"Hf": 15.7, "Te": 35.3}}, "structure": {"cell": {"a": 14.911, "b": 4.023, "c": 10.813, "beta": 122.13}, "sites": [["Hf", "4i", 0.1489, 0, 0.3566], ["Hf", "4i", 0.2494, 0, 0.1474], ["Te", "4i", 0.1023, 0, 0.8319], ["Te", "4i", 0.37, 0, 0.4663], ["Te", "4i", 0.3836, 0, 0.8483]], "relaxed_in": "r²SCAN+rVV10", "starting_structure": "a calculated one from the Alexandria database"}, "ground_state": {"method": "r²SCAN+rVV10", "program": "our DFT code", "energy_above_hull_meV_per_atom": 48, "magnetic_order": "none"}, "notes_on_the_results": {"notes": ["The remaining notes are on the crystal's structure and ground state.", "Another structure of this formula, one from the Materials Project in space group R-3, lies 37 meV per atom below the crystal."]}, "run_times": {"this_property": ["Our DFT code, r²SCAN+rVV10 single point with Bader charges (10 atoms, 400 k-points): 40 s on 16 vCPUs (Intel Xeon)."]}}